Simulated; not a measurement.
{"series": "Capture at the levels of Mn_B in cubic BN", "what_changes": "the charge", "about": "These values are gathered from the members' own records, and the series may have further members that aren't given here. A pair of members is compared in the methods that have both. The methods disagree on it if two put it in opposite orders, each by more than any stated margin, and it's otherwise too close to tell if one is within that margin. Signs are counted likewise. A percentage is null where the mean size is within the margin. Agreement between methods doesn't show that they're right.", "quantities": [{"quantity": "the level above the valence band, in eV", "methods_and_checks": ["DFT, in supercells of 120 to 224 sites, with the screened hybrid HSE06, r²SCAN with 1/ε∞ of exact exchange (DD-r²SCAN), the middle-range hybrid HISS and plain r²SCAN. Each has its own band edges and its own curves, along the line between the two charges' minima. A small v is a vacancy. HSE06's levels passed their lab check, missing 55 measured ones, mostly in Si, Ge and GaN, by 0.13 eV on average (10% of the gap), while HISS's and r²SCAN's failed it. HSE06's differences within a host missed by 0.14 eV, nearly their own mean size, its only three in oxides were about 0.4 eV too shallow, and no gate oxide or silicon nitride was checked."], "members": [{"member": "(+2/+1)", "HSE06": 0.32, "DD-r²SCAN": 0.78, "HISS": 0.4, "r²SCAN": 0.21}, {"member": "(0/-1)", "HSE06": 2.87, "DD-r²SCAN": 3.15, "HISS": 3.12, "r²SCAN": 2.58}], "agreement": {"margin": 0.03, "all methods": {"on_each_member's_sign": {"disagree": 0}, "on_each_pair's_order": {"disagree": 0}}, "DD-r²SCAN against HSE06": {"on_each_member's_sign": {"disagree": 0}, "on_each_pair's_order": {"disagree": 0}, "mean_difference": 0.37, "mean_absolute_difference_as_percent_of_the_mean_size": 23.2, "mean_absolute_difference_in_changes_between_members_as_percent_of_their_mean_size": 7.1}, "HISS against HSE06": {"on_each_member's_sign": {"disagree": 0}, "on_each_pair's_order": {"disagree": 0}, "mean_difference": 0.165, "mean_absolute_difference_as_percent_of_the_mean_size": 10.3, "mean_absolute_difference_in_changes_between_members_as_percent_of_their_mean_size": 6.7}, "r²SCAN against HSE06": {"on_each_member's_sign": {"disagree": 0}, "on_each_pair's_order": {"disagree": 0}, "mean_difference": -0.2, "mean_absolute_difference_as_percent_of_the_mean_size": 12.5, "mean_absolute_difference_in_changes_between_members_as_percent_of_their_mean_size": 7.1}}}, {"quantity": "the mean of the two charges' relaxation energies, in eV", "methods_and_checks": ["DFT, in supercells of 120 to 224 sites, with the screened hybrid HSE06, r²SCAN with 1/ε∞ of exact exchange (DD-r²SCAN), the middle-range hybrid HISS and plain r²SCAN. Each has its own band edges and its own curves, along the line between the two charges' minima. A small v is a vacancy. These missed their lab check: 20 in HSE06, mostly in GaN, were too large by 0.17 eV on average (53% of their mean), as an offset and not a factor, though changes within a host were good to 28%."], "members": [{"member": "(+2/+1)", "HSE06": 0.35, "DD-r²SCAN": 0.36, "HISS": 0.38, "r²SCAN": 0.33}, {"member": "(0/-1)", "HSE06": 0.57, "DD-r²SCAN": 0.58, "HISS": 0.62, "r²SCAN": 0.52}], "agreement": {"margin": 0.03, "all methods": {"on_each_member's_sign": {"disagree": 0}, "on_each_pair's_order": {"disagree": 0}}, "DD-r²SCAN against HSE06": {"on_each_member's_sign": {"disagree": 0}, "on_each_pair's_order": {"disagree": 0}, "mean_difference": 0.01, "mean_absolute_difference_as_percent_of_the_mean_size": 2.2, "mean_absolute_difference_in_changes_between_members_as_percent_of_their_mean_size": 0.0}, "HISS against HSE06": {"on_each_member's_sign": {"disagree": 0}, "on_each_pair's_order": {"disagree": 0}, "mean_difference": 0.04, "mean_absolute_difference_as_percent_of_the_mean_size": 8.7, "mean_absolute_difference_in_changes_between_members_as_percent_of_their_mean_size": 9.1}, "r²SCAN against HSE06": {"on_each_member's_sign": {"disagree": 0}, "on_each_pair's_order": {"disagree": 0}, "mean_difference": -0.035, "mean_absolute_difference_as_percent_of_the_mean_size": 7.6, "mean_absolute_difference_in_changes_between_members_as_percent_of_their_mean_size": 13.6}}}, {"quantity": "the classical barrier to capturing a hole, in eV, where the level is in the gap and the curves give one under 2.5", "methods_and_checks": ["DFT, in supercells of 120 to 224 sites, with the screened hybrid HSE06, r²SCAN with 1/ε∞ of exact exchange (DD-r²SCAN), the middle-range hybrid HISS and plain r²SCAN. Each has its own band edges and its own curves, along the line between the two charges' minima. A small v is a vacancy. These missed their lab check: half of 16 in HSE06 were 0.12 to 2.3 eV where the measured activation energy is under 0.09, so a high one doesn't show that the real capture is slow."], "members": [{"member": "(+2/+1)", "HSE06": 0.0, "HISS": 0.0, "r²SCAN": 0.01}, {"member": "(0/-1)", "note": "HSE06's is over 2.5. r²SCAN's rests on an extended curve."}]}]}